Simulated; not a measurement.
{"step": "RhF6* → RhF5* + F*", "covered_by": "Rh*, 16 in the cell, or 15.8 a nm²", "face": "RhAl(110)", "about": "Part of a network of reactions for the thermal atomic layer deposition of RhAl on itself. The slab was cut from the crystal at rev-vdW-DF2's lattice (a = 2.990 Å), and is 6.4 Å thick, with its lowest 50% of atoms held and Al and Rh outermost. In rev-vdW-DF2 it had the lowest surface energy of 8 endings of 5 low-index faces that aren't polar, each in its smallest cell, at chemical potentials midway between those of the film's equilibria with its two neighbouring solids. In rev-vdW-DF2's tests of this slab with Cl, CO and an adatom, a finer k-mesh than the energies' moved an energy of adsorption by up to 0.04 eV (2.3%), a wider cell (where the site was the same) by 0.009 eV (0.5%), and more held layers by 0.06 eV (3.7%), where the percentages are of those energies' mean size.", "method": "Plane-wave PAW DFT in our DFT code. rev-vdW-DF2 made the structures and vibrations, from starts that learned potentials proposed, and r²SCAN+rVV10, optB88-vdW and RPBE are single points on those structures. optB88-vdW is close kin to rev-vdW-DF2, so their agreement shows little. RPBE has no dispersion, so it binds large fragments too weakly, to the slab and to each other. A star marks what is adsorbed. Energies are electronic, with no zero-point energy unless they say so. PET-MAD ran with D3 dispersion. The slab is Al32Rh32, with its lowest 32 atoms held, in a cell of 1.01 nm² by 25 Å, with a dipole correction. Its k-mesh is 2×2 shifted for structures and 3×3 for energies, which are extrapolated from a Gaussian smearing of 0.2 eV. Each energy had a search for lower electronic states. rev-vdW-DF2's also tested for a magnet, and the other methods have spin only where it found one. In a bond or a structure the slab's atoms are marked (s) and the layer's (l), and z is from the slab's highest atom under the layer alone. Atoms count as bonded within 1.22 times the sum of their covalent radii plus 0.1 Å, and hollows of different stacking aren't told apart. Wavenumbers are with the slab held still, so by the reduced mass the stretch of a bond to one of its atoms is too low, by up to about half where that atom is much the lighter. The layer is held still too, so the stretch of a heavy atom's bond to one of its light atoms can be several times too low. The layer serves as the surface. Its atoms stay near their places in the lowest arrangement found in which all touch the slab, and none of the slab's moves by over about 1.8 Å. Each energy is taken against that layer alone. Whatever the equation names is added to the whole layer. Whether such a layer would form, or last at a process's temperature, isn't tested here. Each reactant and product is at its lowest found, in a cell of its own with the whole layer.", "the_layer_alone_in_rev-vdW-DF2": {"copies_by_their_bonds": {"Rh to 1 Al and 2 Rh": 6, "Rh to 2 Al and 1 Rh": 6, "Rh to 2 Al and 2 Rh": 4}, "contacts_of_bonding_length_between_copies": {"Rh–Rh": 44}}, "search": "The learned potential PET-MAD began 18 scans and 40 guesses with the bonds half made, and refined the lowest. DFT tried 3 of its lowest paths, and a lower one may exist. Moves between sites are taken to be faster than the step.", "known_errors": ["Against 15 barriers of small molecules on Ru, Rh, Ir and NiAl, derived from measurements (three are those of functionals that match molecular beams, one of them RPBE), the mean absolute error was 0.41 eV (46% of the mean size) in rev-vdW-DF2, 0.50 (55%) in r²SCAN+rVV10, 0.35 (39%) in optB88-vdW and 0.16 (18%) in RPBE. On average rev-vdW-DF2 put the 7 from the gas 0.56 eV (77%) too low, the 5 splittings on the surface 0.29 eV (31%) too low and the 3 recombinations 0.28 eV (22%) too high. In rev-vdW-DF2, 29 differences between them of over 0.2 eV (0.87 on average) were 58% off, and 86% had the right sign. So rev-vdW-DF2 missed our pass mark (0.2 eV and 25%, with differences under 50% off and 85% right in sign). RPBE met it. Trends between faces are barely tested. No measured case had a halogen, a precursor or a large ligand, or was on Mo or a silicide.", "In all 26 whole reactions that were checked against tabulated enthalpies (of metal halides, carbonyls and RuO₄), all four methods put the way from the gaseous precursor to the film too far uphill, by a mean 1.6 to 1.9 eV a molecule (47% to 57% of the mean size). Their spread doesn't show this error, and how it's shared among the steps is unknown.", "That check is of clean faces. Among spectators only two values were checked, water's binding among O on Ru and CO's barrier to burning among O on Rh (with 0.44 of a layer, against the measured 0.5), and the mean absolute error was 0.18 eV (20% of the mean size) in rev-vdW-DF2, 0.33 (37%) in r²SCAN+rVV10, 0.18 (21%) in optB88-vdW and 0.27 (30%) in RPBE. These are too few for a pass.", "A lower arrangement may exist. A fragment that is no step's reactant has seldom had such a start.", "Of 161 random states and tops on covered faces, a search twice as long from another seed found one lower by over 0.1 eV for 29 (18%), by 1.12 eV at most, and only a higher one for 25. It found one for 1 of the 2 that had none.", "In 14 random cases with no spin in the narrower cells, VASP's r²SCAN+rVV10 gave the saddles' heights over their two ends within 0.008 eV of this program's on average (1.0% of their mean size), and 0.04 eV at worst."], "outcome": "The top is a saddle that was converged on DFT's forces, with a negative curvature along its mode. DFT relaxations from its two sides gave the structures before and after it. Those could stop at 0.05 eV/Å, so either may be a shelf and no true minimum.", "top_above_the_reactants_eV": {"covered": {"rev-vdW-DF2": 0.3, "r²SCAN+rVV10": 0.27, "optB88-vdW": 0.29, "RPBE": 0.68, "range": "0.41 eV, 106% of their mean size (0.03 eV without RPBE)"}}, "top_above_the_free_molecule_eV": {"covered": {"rev-vdW-DF2": -3.92, "r²SCAN+rVV10": -4.84, "optB88-vdW": -4.18, "RPBE": -2.5, "range": "2.34 eV, 61% of their mean size (0.92 eV without RPBE)", "signs": "agree"}}, "rates": {"about": "By transition-state theory, at kT/h over the highest in free energy of the top and the two sides, with no tunnelling, diffusion or count of equivalent paths. Where two fragments meet, a constant is per site, and is to be multiplied by both coverages. The adsorbate's atoms vibrate harmonically on a rigid slab, with imaginary modes and those under 50 cm⁻¹ raised to that, which understates the entropy of what is loosely bound. They leave out the layer's own vibrations and the entropy of its arrangements. The products apart have no energy here, so no rise to them is counted.", "°C": [200, 300, 400], "forward": {"rev-vdW-DF2_zero_point_change_to_the_top_eV": -0.04, "rev-vdW-DF2_prefactor_over_the_top_at_300_°C_per_s": "2.9e+12", "log10_rate_constant_per_s": {"rev-vdW-DF2": [9.6, 10.1, 10.5], "r²SCAN+rVV10": [9.9, 10.4, 10.7], "optB88-vdW": [9.7, 10.2, 10.6], "RPBE": [5.6, 6.8, 7.7], "range": [4.3, 3.6, 3.0], "range_without_RPBE": [0.3, 0.3, 0.2]}}, "from_the_gas": {"about": "Of an ideal gas that is trapped at every collision, and then either leaves or takes this step, on 15 sites a nm².", "collisions_per_site_and_s_at_10_Pa": [5500.0, 5000.0, 4600.0], "log10_chance_per_collision": {"rev-vdW-DF2": [0.0, 0.0, 0.0], "r²SCAN+rVV10": [0.0, 0.0, 0.0], "optB88-vdW": [0.0, 0.0, 0.0], "RPBE": [0.0, 0.0, 0.0], "range": [0.0, 0.0, 0.0], "range_without_RPBE": [0.0, 0.0, 0.0]}}}, "in_rev-vdW-DF2": {"apart": {"RhF6*": "F to 1 Rh (×2); F to 2 Rh"}, "along_the_path": {"before": {"eV_against_the_top_on_the_structures_mesh": -0.01, "parting_Rh1–F7_Å": 2.2, "bonded": "Rh to 1 Rh; F to 1 Rh (×2); F to 2 Rh (×2)"}, "top": {"eV_against_the_top_on_the_structures_mesh": 0.0, "parting_Rh1–F7_Å": 2.33, "bonded": "Rh to 1 Rh; F to 1 Rh (×2); F to 2 Rh (×2)"}, "after": {"eV_against_the_top_on_the_structures_mesh": -1.26, "parting_Rh1–F7_Å": 3.94, "bonded": "Rh to 3 Rh; F to 1 Rh (×4); F to 2 Rh"}}, "at_the_top": {"bonds_to_the_slab_Å": {"Rh1–Rh(l)": [2.65], "F4–Rh(l)": [2.15], "F5–Rh(l)": [2.27], "F6–Rh(l)": [2.16, 2.24], "F7–Rh(l)": [2.13, 2.15]}, "own_bonds_Å": {"Rh1–F2": 1.86, "Rh1–F3": 1.87, "Rh1–F4": 2.07, "Rh1–F5": 2.0, "Rh1–F6": 2.14, "Rh1–F7": 2.33}, "bader_charge_e": -1.68, "bader_charges_e": {"Rh1": 1.59, "F2": -0.47, "F3": -0.46, "F4": -0.58, "F5": -0.57, "F6": -0.6, "F7": -0.59}, "work_function_eV": {"the_layer_alone": 5.35, "with_it": 7.18}, "wavenumbers_cm-1": "59i 50 64 77 104 133 148 173 182 202 221 231 240 268 285 354 373 395 420 600 615", "structure_Å": "Rh1 0.00 0.00 4.56; F2 1.05 -0.99 5.74; F3 -0.42 1.26 5.88; F4 1.70 1.10 4.14; F5 -1.66 -1.13 4.49; F6 -1.36 1.36 3.64; F7 0.64 -1.99 3.53; Rh(l) 0.38 -0.54 1.99; Rh(l) 2.22 1.59 2.12; Rh(l) -2.00 -1.60 2.30; Rh(l) -2.91 0.81 2.11; Rh(l) -0.48 1.82 1.72; Rh(l) 1.27 -3.05 1.77"}}, "notes": ["On the clean face's lowest proposed path DFT found no saddle, as it only falls towards the products, so there is no top to compare.", "RhF6* is taken as it lands from the gas, with no full bond from its Rh to the slab. A form with one may be much lower, and may be the one in which it lands on another face."], "doubts": ["Some of these results are doubtful; see the notes after them."], "notes_on_the_results": {"doubts": ["RhF6* moves distant atoms of the slab or the layer by up to 0.69 Å, so its energy may include a change of the face itself.", "RhF6* has a moment in r²SCAN+rVV10 that differs from rev-vdW-DF2's by over 2 μB, so that energy may include the slab's own magnetism.", "RhF6* had the program's warning on its electronic state: unconfirmed state.", "In rev-vdW-DF2 1 of 2 starts of RhF6* on the clean face didn't stay as they were. The lowest of those became RhF5* + F*, 3.15 eV below the given state, which may be short-lived.", "On PET-MAD 83 of 112 starts of RhF6* on the clean face broke up, so it may split as it lands. Its state is only the lowest that stayed whole.", "The top moves an atom of the slab or the layer by 0.9 Å, so it doesn't simply lie on the face as that was cut."]}, "run_times": ["a search for a fragment's layers with the learned potential PET-MAD (88 atoms): 1,387 s on 16 vCPUs (AMD EPYC).", "anneals by molecular dynamics, and relaxations with a learned potential, and not DFT (80 atoms): 131 s on one shared H100.", "relaxations with a learned potential, and not DFT (80 atoms): 2 s on one shared H100.", "rev-vdW-DF2 relaxation of a slab in our DFT code, 5 runs (80 atoms): 41 to 222 s each on 16 vCPUs (AMD EPYC).", "rev-vdW-DF2 single point on a slab in our DFT code, with a search for lower electronic states, 4 runs (80 to 87 atoms): 24 to 343 s each on 16 vCPUs (AMD EPYC, Intel Xeon).", "a search for a fragment's poses with the learned potential PET-MAD (87 atoms): 942 s on 16 vCPUs (Intel Xeon).", "a search for a step's saddles with the learned potential PET-MAD (87 atoms): 1,028 s on 16 vCPUs (AMD EPYC).", "rev-vdW-DF2 search for a saddle and its ends in our DFT code, with the learned potential PET-MAD choosing the steps (87 atoms): 2,894 s on 16 vCPUs (Intel Xeon).", "r²SCAN+rVV10 single point on a slab in our DFT code, with a search for lower electronic states, 2 runs (80 to 87 atoms): 124 to 385 s each on 16 vCPUs (Intel Xeon).", "optB88-vdW single point on a slab in our DFT code, with a search for lower electronic states, 2 runs (80 to 87 atoms): 48 to 119 s each on 16 vCPUs (Intel Xeon).", "RPBE single point on a slab in our DFT code, with a search for lower electronic states, 2 runs (80 to 87 atoms): 32 to 63 s each on 16 vCPUs (AMD EPYC).", "rev-vdW-DF2 force constants of an adsorbate by finite differences in our DFT code, 2 runs (87 atoms): 274 to 833 s each on 16 vCPUs (Intel Xeon)."]}